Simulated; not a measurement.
{"material": "amorphous Ta₀.₈Y₀.₂O₂.₃ on 4H-SiC", "family": "amorphous insulators on GaN and silicon carbide", "design": {"channel": "4H-SiC", "host": "Ta", "guest": "Y", "share": 0.2, "nitrogen": 0}, "what": "one periodic stack of amorphous Ta₀.₈Y₀.₂O₂.₃ and 4H-SiC(0001), with two interfaces", "formula": "Ta24Y6C120H24O81Si120", "method": "Quenched from the melt with the learned potential PET-MAD, and partly relaxed in r²SCAN with the channel's inner planes held. The barriers use this stack's line-up, HSE06 edges for the channel, and dielectric-dependent PBE0 edges for the vibrating glass. The channel is two mirrored halves, whose backs are capped with hydrogen and face each other across a gap.", "check_against_measurements": {"summary": "Barriers for holes were compared with 18 photoemission values from three groups, mostly of simple oxides on GaN. A change of insulator within one group's values was 0.63 eV off, against 1.03 eV for predicting no change, but among the metal oxides alone it was hardly better than predicting no change. Barriers for electrons failed the same check (1.6 eV off, no better than no change), and oxynitrides, the interface's own dipole and the other properties are unchecked.", "properties": {"barrier for holes": {"bar": "missed, with an error in a change of 0.63 eV, where 0.5 was allowed and predicting no change gives 1.03", "least_change_taken_as_resolved": "0.65 eV"}}, "failed": {"barrier for electrons": "an error in a change of 1.63 eV, against a bar of 0.50 and 1.60 for predicting no change"}}, "known_limit": "Against 12 measured cases on GaN and SiC, ten of this method's conduction edges were within about 0.8 eV, as often high as low. MgO's was about 3 eV too low, and that of an oxide of Al and Ti 1.5 eV too high. So a change in the barrier for electrons between insulators was no better than predicting none.", "caveats": ["By our own rule, a cell is partly crystallised if its cations' strongest Bragg peak is over half a perfect crystal's. Glassy ones have 0.15 to 0.4 of it, and some lie between.", "The hybrid's gaps of these glasses can miss those of real films by about 2 eV either way. Silica's is 9.9 eV against a measured 8.9 (Afanas'ev and Stesmans, 2000), and MgO's barriers on GaN are 2.3 eV for holes and 0.1 for electrons, against a measured 1.2 and 2.8 (Supardan and colleagues, 2019)."], "quench_ps": 13.8, "partly_crystallised": false, "strongest_bragg_peak_of_the_cations": 0.331, "barriers_ev": {"electrons": 0.827, "holes": 1.605}, "r2scan_gap_at_one_k_point_ev": 1.428, "largest_force_left_ev_angstrom": 0.048, "structure_from_learned_potential": {"lattice_angstrom": [[9.228, 5.328, 0.0], [-9.228, 5.328, 0.0], [0.0, 0.0, 46.285]], "sites_fractional": [["Si", 0.9935, 0.4984, 0.5934], ["Si", 0.1631, 0.8304, 0.5932], ["Si", 0.0007, 0.003, 0.5928], ["Si", 0.1667, 0.3375, 0.5903], ["Si", 0.3283, 0.6616, 0.5915], ["Si", 0.3373, 0.1733, 0.5918], ["Si", 0.4993, 0.4981, 0.5914], ["Si", 0.6673, 0.8323, 0.5936], ["Si", 0.4995, 0.9994, 0.585], ["Si", 0.6673, 0.3357, 0.5916], ["Si", 0.8258, 0.6628, 0.594], ["Si", 0.8386, 0.1661, 0.5931], ["C", 0.163, 0.6652, 0.579], ["C", 0.3313, 0.0002, 0.5795], ["C", 0.1682, 0.1685, 0.5785], ["C", 0.3342, 0.5006, 0.5773], ["C", 0.498, 0.8314, 0.5793], ["C", 0.5017, 0.3337, 0.5773], ["C", 0.6644, 0.6666, 0.5785], ["C", 0.8325, 0.999, 0.5788], ["C", 0.6687, 0.1661, 0.5796], ["C", 0.8318, 0.5011, 0.5782], ["C", 0.9976, 0.8325, 0.5803], ["C", 0.9976, 0.3345, 0.5782], ["Si", 0.1649, 0.6657, 0.538], ["Si", 0.3322, 0.9998, 0.5373], ["Si", 0.1668, 0.1672, 0.5377], ["Si", 0.3335, 0.5, 0.5372], ["Si", 0.4999, 0.8323, 0.5373], ["Si", 0.5005, 0.3342, 0.5373], ["Si", 0.6669, 0.6667, 0.538], ["Si", 0.8336, 0.9997, 0.5381], ["Si", 0.668, 0.1672, 0.5373], ["Si", 0.8332, 0.5009, 0.5379], ["Si", 0.9987, 0.8325, 0.5386], ["Si", 0.9994, 0.3337, 0.5377], ["C", 0.1667, 0.5, 0.5242], ["C", 0.3333, 0.8333, 0.5242], ["C", 0.1667, 1.0, 0.5242], ["C", 0.3333, 0.3333, 0.5242], ["C", 0.5, 0.6667, 0.5242], ["C", 0.5, 0.1667, 0.5242], ["C", 0.6667, 0.5, 0.5242], ["C", 0.8333, 0.8333, 0.5242], ["C", 0.6667, 1.0, 0.5242], ["C", 0.8333, 0.3333, 0.5242], ["C", 0.0, 0.6667, 0.5242], ["C", 0.0, 0.1667, 0.5242], ["Si", 0.1667, 0.5, 0.4833], ["Si", 0.3333, 0.8333, 0.4833], ["Si", 0.1667, 1.0, 0.4833], ["Si", 0.3333, 0.3333, 0.4833], ["Si", 0.5, 0.6667, 0.4833], ["Si", 0.5, 0.1667, 0.4833], ["Si", 0.6667, 0.5, 0.4833], ["Si", 0.8333, 0.8333, 0.4833], ["Si", 0.6667, 1.0, 0.4833], ["Si", 0.8333, 0.3333, 0.4833], ["Si", 0.0, 0.6667, 0.4833], ["Si", 0.0, 0.1667, 0.4833], ["C", 0.1667, 0.6667, 0.4697], ["C", 0.3333, 0.0, 0.4697], ["C", 0.1667, 0.1667, 0.4697], ["C", 0.3333, 0.5, 0.4697], ["C", 0.5, 0.8333, 0.4697], ["C", 0.5, 0.3333, 0.4697], ["C", 0.6667, 0.6667, 0.4697], ["C", 0.8333, 0.0, 0.4697], ["C", 0.6667, 0.1667, 0.4697], ["C", 0.8333, 0.5, 0.4697], ["C", 0.0, 0.8333, 0.4697], ["C", 0.0, 0.3333, 0.4697], ["Si", 0.1667, 0.6667, 0.4289], ["Si", 0.3333, 0.0, 0.4289], ["Si", 0.1667, 0.1667, 0.4289], ["Si", 0.3333, 0.5, 0.4289], ["Si", 0.5, 0.8333, 0.4289], ["Si", 0.5, 0.3333, 0.4289], ["Si", 0.6667, 0.6667, 0.4289], ["Si", 0.8333, 0.0, 0.4289], ["Si", 0.6667, 0.1667, 0.4289], ["Si", 0.8333, 0.5, 0.4289], ["Si", 0.0, 0.8333, 0.4289], ["Si", 0.0, 0.3333, 0.4289], ["C", 1.0, 0.5, 0.4154], ["C", 0.1667, 0.8333, 0.4154], ["C", 0.0, 0.0, 0.4154], ["C", 0.1667, 0.3333, 0.4154], ["C", 0.3333, 0.6667, 0.4154], ["C", 0.3333, 0.1667, 0.4154], ["C", 0.5, 0.5, 0.4154], ["C", 0.6667, 0.8333, 0.4154], ["C", 0.5, 1.0, 0.4154], ["C", 0.6667, 0.3333, 0.4154], ["C", 0.8333, 0.6667, 0.4154], ["C", 0.8333, 0.1667, 0.4154], ["Si", 1.0, 0.5, 0.3745], ["Si", 0.1667, 0.8333, 0.3745], ["Si", 0.0, 0.0, 0.3745], ["Si", 0.1667, 0.3333, 0.3745], ["Si", 0.3333, 0.6667, 0.3745], ["Si", 0.3333, 0.1667, 0.3745], ["Si", 0.5, 0.5, 0.3745], ["Si", 0.6667, 0.8333, 0.3745], ["Si", 0.5, 1.0, 0.3745], ["Si", 0.6667, 0.3333, 0.3745], ["Si", 0.8333, 0.6667, 0.3745], ["Si", 0.8333, 0.1667, 0.3745], ["C", 0.1667, 0.6667, 0.3609], ["C", 0.3333, 0.0, 0.3609], ["C", 0.1667, 0.1667, 0.3609], ["C", 0.3333, 0.5, 0.3609], ["C", 0.5, 0.8333, 0.3609], ["C", 0.5, 0.3333, 0.3609], ["C", 0.6667, 0.6667, 0.3609], ["C", 0.8333, 0.0, 0.3609], ["C", 0.6667, 0.1667, 0.3609], ["C", 0.8333, 0.5, 0.3609], ["C", 0.0, 0.8333, 0.3609], ["C", 0.0, 0.3333, 0.3609], ["H", 0.1667, 0.6667, 0.3377], ["H", 0.3333, 0.0, 0.3377], ["H", 0.1667, 0.1667, 0.3377], ["H", 0.3333, 0.5, 0.3377], ["H", 0.5, 0.8333, 0.3377], ["H", 0.5, 0.3333, 0.3377], ["H", 0.6667, 0.6667, 0.3377], ["H", 0.8333, 0.0, 0.3377], ["H", 0.6667, 0.1667, 0.3377], ["H", 0.8333, 0.5, 0.3377], ["H", 0.0, 0.8333, 0.3377], ["H", 0.0, 0.3333, 0.3377], ["Si", 0.0051, 0.5098, 0.998], ["Si", 0.1677, 0.8376, 0.0011], ["Si", 0.9962, 0.0028, 0.9998], ["Si", 0.1663, 0.3357, 1.0], ["Si", 0.334, 0.6732, 1.0], ["Si", 0.3331, 0.1678, 0.0012], ["Si", 0.4956, 0.4993, 0.9983], ["Si", 0.6635, 0.8369, 0.998], ["Si", 0.5006, 0.0059, 0.9997], ["Si", 0.6683, 0.336, 0.001], ["Si", 0.8321, 0.6716, 0.9985], ["Si", 0.8344, 0.1697, 0.9998], ["C", 0.1677, 0.6705, 0.0142], ["C", 0.3336, 0.0036, 0.0142], ["C", 0.1657, 0.1689, 0.0137], ["C", 0.3326, 0.5033, 0.0126], ["C", 0.4994, 0.8373, 0.0134], ["C", 0.5007, 0.3362, 0.0134], ["C", 0.6637, 0.6675, 0.0116], ["C", 0.8306, 0.0017, 0.0136], ["C", 0.6691, 0.1708, 0.0137], ["C", 0.8355, 0.5055, 0.0122], ["C", 0.9981, 0.836, 0.0129], ["C", 0.0011, 0.3391, 0.0124], ["Si", 0.1669, 0.667, 0.0545], ["Si", 0.3334, 0.0004, 0.0546], ["Si", 0.1661, 0.1668, 0.0544], ["Si", 0.3334, 0.5008, 0.054], ["Si", 0.5, 0.834, 0.054], ["Si", 0.5002, 0.3341, 0.0544], ["Si", 0.6659, 0.6667, 0.0534], ["Si", 0.8324, 0.0001, 0.0541], ["Si", 0.6672, 0.167, 0.0544], ["Si", 0.8342, 0.5014, 0.0538], ["Si", 0.9992, 0.8336, 0.0541], ["Si", 0.0003, 0.3346, 0.0539], ["C", 0.1667, 0.5, 0.0679], ["C", 0.3333, 0.8333, 0.0679], ["C", 0.1667, 1.0, 0.0679], ["C", 0.3333, 0.3333, 0.0679], ["C", 0.5, 0.6667, 0.0679], ["C", 0.5, 0.1667, 0.0679], ["C", 0.6667, 0.5, 0.0679], ["C", 0.8333, 0.8333, 0.0679], ["C", 0.6667, 1.0, 0.0679], ["C", 0.8333, 0.3333, 0.0679], ["C", 0.0, 0.6667, 0.0679], ["C", 0.0, 0.1667, 0.0679], ["Si", 0.1667, 0.5, 0.1088], ["Si", 0.3333, 0.8333, 0.1088], ["Si", 0.1667, 1.0, 0.1088], ["Si", 0.3333, 0.3333, 0.1088], ["Si", 0.5, 0.6667, 0.1088], ["Si", 0.5, 0.1667, 0.1088], ["Si", 0.6667, 0.5, 0.1088], ["Si", 0.8333, 0.8333, 0.1088], ["Si", 0.6667, 1.0, 0.1088], ["Si", 0.8333, 0.3333, 0.1088], ["Si", 0.0, 0.6667, 0.1088], ["Si", 0.0, 0.1667, 0.1088], ["C", 0.1667, 0.6667, 0.1224], ["C", 0.3333, 0.0, 0.1224], ["C", 0.1667, 0.1667, 0.1224], ["C", 0.3333, 0.5, 0.1224], ["C", 0.5, 0.8333, 0.1224], ["C", 0.5, 0.3333, 0.1224], ["C", 0.6667, 0.6667, 0.1224], ["C", 0.8333, 0.0, 0.1224], ["C", 0.6667, 0.1667, 0.1224], ["C", 0.8333, 0.5, 0.1224], ["C", 0.0, 0.8333, 0.1224], ["C", 0.0, 0.3333, 0.1224], ["Si", 0.1667, 0.6667, 0.1632], ["Si", 0.3333, 0.0, 0.1632], ["Si", 0.1667, 0.1667, 0.1632], ["Si", 0.3333, 0.5, 0.1632], ["Si", 0.5, 0.8333, 0.1632], ["Si", 0.5, 0.3333, 0.1632], ["Si", 0.6667, 0.6667, 0.1632], ["Si", 0.8333, 0.0, 0.1632], ["Si", 0.6667, 0.1667, 0.1632], ["Si", 0.8333, 0.5, 0.1632], ["Si", 0.0, 0.8333, 0.1632], ["Si", 0.0, 0.3333, 0.1632], ["C", 1.0, 0.5, 0.1767], ["C", 0.1667, 0.8333, 0.1767], ["C", 0.0, 0.0, 0.1767], ["C", 0.1667, 0.3333, 0.1767], ["C", 0.3333, 0.6667, 0.1767], ["C", 0.3333, 0.1667, 0.1767], ["C", 0.5, 0.5, 0.1767], ["C", 0.6667, 0.8333, 0.1767], ["C", 0.5, 1.0, 0.1767], ["C", 0.6667, 0.3333, 0.1767], ["C", 0.8333, 0.6667, 0.1767], ["C", 0.8333, 0.1667, 0.1767], ["Si", 1.0, 0.5, 0.2176], ["Si", 0.1667, 0.8333, 0.2176], ["Si", 0.0, 0.0, 0.2176], ["Si", 0.1667, 0.3333, 0.2176], ["Si", 0.3333, 0.6667, 0.2176], ["Si", 0.3333, 0.1667, 0.2176], ["Si", 0.5, 0.5, 0.2176], ["Si", 0.6667, 0.8333, 0.2176], ["Si", 0.5, 1.0, 0.2176], ["Si", 0.6667, 0.3333, 0.2176], ["Si", 0.8333, 0.6667, 0.2176], ["Si", 0.8333, 0.1667, 0.2176], ["C", 0.1667, 0.6667, 0.2312], ["C", 0.3333, 0.0, 0.2312], ["C", 0.1667, 0.1667, 0.2312], ["C", 0.3333, 0.5, 0.2312], ["C", 0.5, 0.8333, 0.2312], ["C", 0.5, 0.3333, 0.2312], ["C", 0.6667, 0.6667, 0.2312], ["C", 0.8333, 0.0, 0.2312], ["C", 0.6667, 0.1667, 0.2312], ["C", 0.8333, 0.5, 0.2312], ["C", 0.0, 0.8333, 0.2312], ["C", 0.0, 0.3333, 0.2312], ["H", 0.1667, 0.6667, 0.2543], ["H", 0.3333, 0.0, 0.2543], ["H", 0.1667, 0.1667, 0.2543], ["H", 0.3333, 0.5, 0.2543], ["H", 0.5, 0.8333, 0.2543], ["H", 0.5, 0.3333, 0.2543], ["H", 0.6667, 0.6667, 0.2543], ["H", 0.8333, 0.0, 0.2543], ["H", 0.6667, 0.1667, 0.2543], ["H", 0.8333, 0.5, 0.2543], ["H", 0.0, 0.8333, 0.2543], ["H", 0.0, 0.3333, 0.2543], ["O", 0.3006, 0.608, 0.8597], ["O", 0.0413, 0.7333, 0.8562], ["O", 0.3431, 0.8511, 0.917], ["O", 0.9982, 0.2844, 0.7351], ["Ta", 0.8692, 0.6953, 0.9222], ["O", 0.8312, 0.6796, 0.9623], ["Ta", 0.0072, 0.1213, 0.7258], ["Y", 0.5447, 0.0483, 0.7701], ["O", 0.9177, 0.0647, 0.6884], ["O", 0.1015, 0.9277, 0.6865], ["O", 0.5697, 0.2739, 0.8617], ["Ta", 0.1426, 0.7956, 0.6688], ["O", 0.979, 0.4977, 0.6286], ["O", 0.008, 0.0271, 0.6275], ["O", 0.7634, 0.1014, 0.8593], ["O", 0.9112, 0.9764, 0.7517], ["Ta", 0.1352, 0.3048, 0.8134], ["O", 0.3164, 0.3985, 0.8972], ["O", 0.5295, 0.75, 0.817], ["Y", 0.6425, 0.6752, 0.6612], ["O", 0.4374, 0.6333, 0.7486], ["Ta", 0.3937, 0.4557, 0.7689], ["O", 0.203, 0.6511, 0.6775], ["O", 0.3638, 0.8796, 0.8418], ["O", 0.5068, 0.0226, 0.9654], ["O", 0.0258, 0.3029, 0.9104], ["Ta", 0.6511, 0.3175, 0.9256], ["O", 0.6595, 0.1663, 0.9113], ["O", 0.164, 0.3494, 0.6253], ["O", 0.7071, 0.7449, 0.7772], ["Ta", 0.2223, 0.5126, 0.6581], ["O", 0.3273, 0.6812, 0.964], ["O", 0.5232, 0.4787, 0.7988], ["O", 0.1392, 0.58, 0.9061], ["Y", 0.6111, 0.3299, 0.7176], ["O", 0.7431, 0.2894, 0.7509], ["O", 0.6809, 0.7484, 0.7061], ["O", 0.2979, 0.3093, 0.8375], ["O", 0.7878, 0.4994, 0.9095], ["Ta", 0.1506, 0.733, 0.77], ["O", 0.3484, 0.8261, 0.7816], ["O", 0.4904, 0.4127, 0.7408], ["O", 0.9754, 0.3179, 0.794], ["O", 0.1768, 0.8691, 0.7408], ["O", 0.7759, 0.8471, 0.8399], ["Ta", 0.9617, 0.6201, 0.8246], ["Ta", 0.9398, 0.3955, 0.7615], ["O", 0.2014, 0.2202, 0.6665], ["Ta", 0.3181, 0.3038, 0.9399], ["O", 0.1704, 0.8362, 0.6285], ["Ta", 0.3992, 0.3204, 0.6585], ["Ta", 0.7538, 0.9256, 0.8751], ["O", 0.3838, 0.5026, 0.6724], ["O", 0.6246, 0.4629, 0.6726], ["O", 0.1675, 0.3221, 0.9637], ["O", 0.4749, 0.3051, 0.9146], ["Y", 0.5757, 0.9341, 0.9324], ["O", 0.8029, 0.6493, 0.8183], ["Ta", 0.4014, 0.306, 0.8686], ["Ta", 0.6202, 0.6359, 0.8249], ["O", 0.6719, 0.3381, 0.9651], ["Ta", 0.2777, 0.0271, 0.7135], ["O", 0.8046, 0.6455, 0.6288], ["Ta", 0.1694, 0.4464, 0.8847], ["Ta", 0.0064, 0.1703, 0.6543], ["O", 0.0742, 0.3523, 0.8508], ["Ta", 0.7072, 0.2344, 0.8455], ["O", 0.4221, 0.2071, 0.6871], ["O", 0.6591, 0.8256, 0.628], ["O", 0.6768, 0.3346, 0.6263], ["O", 0.3588, 0.1895, 0.6266], ["O", 0.4479, 0.1145, 0.7375], ["O", 0.8495, 0.1747, 0.9642], ["O", 0.8598, 0.1693, 0.6281], ["O", 0.0618, 0.774, 0.9159], ["O", 0.026, 0.5378, 0.9629], ["O", 0.3342, 0.1768, 0.9655], ["Ta", 0.6326, 0.7783, 0.7432], ["O", 0.2876, 0.1103, 0.8742], ["O", 0.328, 0.9191, 0.6876], ["O", 0.5715, 0.834, 0.8861], ["O", 0.1512, 0.1525, 0.9228], ["O", 0.6548, 0.8399, 0.9634], ["O", 0.9491, 0.6424, 0.6751], ["O", 0.6358, 0.952, 0.7445], ["O", 0.1731, 0.8355, 0.9661], ["Y", 0.2416, 0.8892, 0.8783], ["O", 0.637, 0.1664, 0.8103], ["O", 0.8238, 0.0205, 0.9133], ["O", 0.0655, 0.8131, 0.7965], ["O", 0.0509, 0.3519, 0.6721], ["O", 0.1112, 0.5698, 0.746], ["O", 0.4653, 0.4704, 0.9631], ["O", 0.1922, 0.1479, 0.7232], ["O", 0.3185, 0.6466, 0.6262], ["O", 0.1395, 0.6297, 0.8109], ["O", 0.2153, 0.2834, 0.7746], ["Ta", 0.192, 0.7045, 0.9402], ["O", 0.0288, 0.1069, 0.8157], ["O", 0.2888, 0.5124, 0.8015], ["Y", 0.9186, 0.8969, 0.797], ["Ta", 0.34, 0.7114, 0.825], ["O", 0.8584, 0.4238, 0.8398], ["O", 0.7804, 0.3439, 0.6853], ["O", 0.5551, 0.5261, 0.8578], ["O", 0.4924, 0.4822, 0.6263], ["Ta", 0.8066, 0.4669, 0.6565], ["Ta", 0.9758, 0.1484, 0.9374], ["O", 0.8119, 0.7882, 0.8971], ["O", 0.9269, 0.5535, 0.7797], ["O", 0.9868, 0.0115, 0.9649]]}, "structure_after_r2scan": {"lattice_angstrom": [[9.228, 5.328, 0.0], [-9.228, 5.328, 0.0], [0.0, 0.0, 46.285]], "sites_fractional": [["Si", 0.9935, 0.4968, 0.5933], ["Si", 0.1614, 0.8286, 0.593], ["Si", 0.0003, 0.0009, 0.5925], ["Si", 0.1662, 0.3352, 0.5906], ["Si", 0.3275, 0.6601, 0.592], ["Si", 0.3361, 0.171, 0.5921], ["Si", 0.498, 0.4957, 0.592], ["Si", 0.6667, 0.8302, 0.5939], ["Si", 0.4988, 0.9977, 0.5856], ["Si", 0.6662, 0.3329, 0.5914], ["Si", 0.8251, 0.6606, 0.5938], ["Si", 0.8375, 0.164, 0.5929], ["C", 0.1629, 0.6641, 0.5792], ["C", 0.3305, 0.9985, 0.5797], ["C", 0.1678, 0.1671, 0.5785], ["C", 0.3335, 0.4991, 0.5777], ["C", 0.4973, 0.8297, 0.5796], ["C", 0.5006, 0.3318, 0.5776], ["C", 0.6632, 0.6643, 0.5787], ["C", 0.8319, 0.997, 0.5788], ["C", 0.668, 0.1642, 0.5792], ["C", 0.8314, 0.4991, 0.5782], ["C", 0.9964, 0.8307, 0.5801], ["C", 0.9977, 0.333, 0.5784], ["Si", 0.1649, 0.6653, 0.5382], ["Si", 0.3322, 0.9997, 0.5373], ["Si", 0.167, 0.1671, 0.5378], ["Si", 0.3333, 0.4997, 0.5375], ["Si", 0.4998, 0.8321, 0.5374], ["Si", 0.5003, 0.3339, 0.5375], ["Si", 0.6665, 0.6662, 0.5382], ["Si", 0.8334, 0.9992, 0.5382], ["Si", 0.6678, 0.1666, 0.5373], ["Si", 0.8331, 0.5005, 0.5379], ["Si", 0.9984, 0.832, 0.5385], ["Si", 0.9995, 0.3334, 0.5378], ["C", 0.1667, 0.5, 0.5242], ["C", 0.3333, 0.8333, 0.5242], ["C", 0.1667, 1.0, 0.5242], ["C", 0.3333, 0.3333, 0.5242], ["C", 0.5, 0.6667, 0.5242], ["C", 0.5, 0.1667, 0.5242], ["C", 0.6667, 0.5, 0.5242], ["C", 0.8333, 0.8333, 0.5242], ["C", 0.6667, 1.0, 0.5242], ["C", 0.8333, 0.3333, 0.5242], ["C", 0.0, 0.6667, 0.5242], ["C", 0.0, 0.1667, 0.5242], ["Si", 0.1667, 0.5, 0.4833], ["Si", 0.3333, 0.8333, 0.4833], ["Si", 0.1667, 1.0, 0.4833], ["Si", 0.3333, 0.3333, 0.4833], ["Si", 0.5, 0.6667, 0.4833], ["Si", 0.5, 0.1667, 0.4833], ["Si", 0.6667, 0.5, 0.4833], ["Si", 0.8333, 0.8333, 0.4833], ["Si", 0.6667, 1.0, 0.4833], ["Si", 0.8333, 0.3333, 0.4833], ["Si", 0.0, 0.6667, 0.4833], ["Si", 0.0, 0.1667, 0.4833], ["C", 0.1667, 0.6667, 0.4697], ["C", 0.3333, 0.0, 0.4697], ["C", 0.1667, 0.1667, 0.4697], ["C", 0.3333, 0.5, 0.4697], ["C", 0.5, 0.8333, 0.4697], ["C", 0.5, 0.3333, 0.4697], ["C", 0.6667, 0.6667, 0.4697], ["C", 0.8333, 0.0, 0.4697], ["C", 0.6667, 0.1667, 0.4697], ["C", 0.8333, 0.5, 0.4697], ["C", 0.0, 0.8333, 0.4697], ["C", 0.0, 0.3333, 0.4697], ["Si", 0.1667, 0.6667, 0.4289], ["Si", 0.3333, 0.0, 0.4289], ["Si", 0.1667, 0.1667, 0.4289], ["Si", 0.3333, 0.5, 0.4289], ["Si", 0.5, 0.8333, 0.4289], ["Si", 0.5, 0.3333, 0.4289], ["Si", 0.6667, 0.6667, 0.4289], ["Si", 0.8333, 0.0, 0.4289], ["Si", 0.6667, 0.1667, 0.4289], ["Si", 0.8333, 0.5, 0.4289], ["Si", 0.0, 0.8333, 0.4289], ["Si", 0.0, 0.3333, 0.4289], ["C", 1.0, 0.5, 0.4154], ["C", 0.1667, 0.8333, 0.4154], ["C", 0.0, 0.0, 0.4154], ["C", 0.1667, 0.3333, 0.4154], ["C", 0.3333, 0.6667, 0.4154], ["C", 0.3333, 0.1667, 0.4154], ["C", 0.5, 0.5, 0.4154], ["C", 0.6667, 0.8333, 0.4154], ["C", 0.5, 1.0, 0.4154], ["C", 0.6667, 0.3333, 0.4154], ["C", 0.8333, 0.6667, 0.4154], ["C", 0.8333, 0.1667, 0.4154], ["Si", 1.0, 0.5, 0.3745], ["Si", 0.1667, 0.8333, 0.3745], ["Si", 0.0, 0.0, 0.3745], ["Si", 0.1667, 0.3333, 0.3745], ["Si", 0.3333, 0.6667, 0.3745], ["Si", 0.3333, 0.1667, 0.3745], ["Si", 0.5, 0.5, 0.3745], ["Si", 0.6667, 0.8333, 0.3745], ["Si", 0.5, 1.0, 0.3745], ["Si", 0.6667, 0.3333, 0.3745], ["Si", 0.8333, 0.6667, 0.3745], ["Si", 0.8333, 0.1667, 0.3745], ["C", 0.1667, 0.6667, 0.3609], ["C", 0.3333, 0.0, 0.3609], ["C", 0.1667, 0.1667, 0.3609], ["C", 0.3333, 0.5, 0.3609], ["C", 0.5, 0.8333, 0.3609], ["C", 0.5, 0.3333, 0.3609], ["C", 0.6667, 0.6667, 0.3609], ["C", 0.8333, 0.0, 0.3609], ["C", 0.6667, 0.1667, 0.3609], ["C", 0.8333, 0.5, 0.3609], ["C", 0.0, 0.8333, 0.3609], ["C", 0.0, 0.3333, 0.3609], ["H", 0.1667, 0.6667, 0.3377], ["H", 0.3333, 0.0, 0.3377], ["H", 0.1667, 0.1667, 0.3377], ["H", 0.3333, 0.5, 0.3377], ["H", 0.5, 0.8333, 0.3377], ["H", 0.5, 0.3333, 0.3377], ["H", 0.6667, 0.6667, 0.3377], ["H", 0.8333, 0.0, 0.3377], ["H", 0.6667, 0.1667, 0.3377], ["H", 0.8333, 0.5, 0.3377], ["H", 0.0, 0.8333, 0.3377], ["H", 0.0, 0.3333, 0.3377], ["Si", 0.006, 0.5071, 0.9986], ["Si", 0.1696, 0.8351, 0.0009], ["Si", 0.9977, 0.0004, 0.0003], ["Si", 0.1677, 0.3335, 0.0001], ["Si", 0.3358, 0.6707, 0.0008], ["Si", 0.3344, 0.1656, 0.0018], ["Si", 0.4967, 0.4972, 0.9987], ["Si", 0.6652, 0.8343, 0.9987], ["Si", 0.5027, 0.0037, 0.9997], ["Si", 0.6692, 0.3335, 0.0015], ["Si", 0.8337, 0.6688, 0.999], ["Si", 0.8361, 0.1675, 1.0], ["C", 0.1689, 0.6686, 0.0145], ["C", 0.3351, 0.0013, 0.0141], ["C", 0.1671, 0.1671, 0.0138], ["C", 0.3336, 0.5011, 0.0129], ["C", 0.501, 0.8356, 0.0137], ["C", 0.5018, 0.3343, 0.0137], ["C", 0.6652, 0.6652, 0.0119], ["C", 0.8321, 0.0, 0.0139], ["C", 0.6705, 0.1687, 0.0138], ["C", 0.8363, 0.5031, 0.0125], ["C", 0.0001, 0.8341, 0.0129], ["C", 0.0024, 0.3369, 0.0124], ["Si", 0.167, 0.6667, 0.0546], ["Si", 0.3337, 0.9999, 0.0546], ["Si", 0.1663, 0.1665, 0.0545], ["Si", 0.3334, 0.5002, 0.0541], ["Si", 0.5002, 0.8339, 0.0542], ["Si", 0.5004, 0.3338, 0.0544], ["Si", 0.666, 0.6661, 0.0535], ["Si", 0.8325, 0.9998, 0.0542], ["Si", 0.6675, 0.1665, 0.0544], ["Si", 0.8343, 0.5009, 0.0539], ["Si", 0.9996, 0.8332, 0.0541], ["Si", 0.0005, 0.3342, 0.0539], ["C", 0.1667, 0.5, 0.0679], ["C", 0.3333, 0.8333, 0.0679], ["C", 0.1667, 1.0, 0.0679], ["C", 0.3333, 0.3333, 0.0679], ["C", 0.5, 0.6667, 0.0679], ["C", 0.5, 0.1667, 0.0679], ["C", 0.6667, 0.5, 0.0679], ["C", 0.8333, 0.8333, 0.0679], ["C", 0.6667, 1.0, 0.0679], ["C", 0.8333, 0.3333, 0.0679], ["C", 0.0, 0.6667, 0.0679], ["C", 0.0, 0.1667, 0.0679], ["Si", 0.1667, 0.5, 0.1088], ["Si", 0.3333, 0.8333, 0.1088], ["Si", 0.1667, 1.0, 0.1088], ["Si", 0.3333, 0.3333, 0.1088], ["Si", 0.5, 0.6667, 0.1088], ["Si", 0.5, 0.1667, 0.1088], ["Si", 0.6667, 0.5, 0.1088], ["Si", 0.8333, 0.8333, 0.1088], ["Si", 0.6667, 1.0, 0.1088], ["Si", 0.8333, 0.3333, 0.1088], ["Si", 0.0, 0.6667, 0.1088], ["Si", 0.0, 0.1667, 0.1088], ["C", 0.1667, 0.6667, 0.1224], ["C", 0.3333, 0.0, 0.1224], ["C", 0.1667, 0.1667, 0.1224], ["C", 0.3333, 0.5, 0.1224], ["C", 0.5, 0.8333, 0.1224], ["C", 0.5, 0.3333, 0.1224], ["C", 0.6667, 0.6667, 0.1224], ["C", 0.8333, 0.0, 0.1224], ["C", 0.6667, 0.1667, 0.1224], ["C", 0.8333, 0.5, 0.1224], ["C", 0.0, 0.8333, 0.1224], ["C", 0.0, 0.3333, 0.1224], ["Si", 0.1667, 0.6667, 0.1632], ["Si", 0.3333, 0.0, 0.1632], ["Si", 0.1667, 0.1667, 0.1632], ["Si", 0.3333, 0.5, 0.1632], ["Si", 0.5, 0.8333, 0.1632], ["Si", 0.5, 0.3333, 0.1632], ["Si", 0.6667, 0.6667, 0.1632], ["Si", 0.8333, 0.0, 0.1632], ["Si", 0.6667, 0.1667, 0.1632], ["Si", 0.8333, 0.5, 0.1632], ["Si", 0.0, 0.8333, 0.1632], ["Si", 0.0, 0.3333, 0.1632], ["C", 1.0, 0.5, 0.1767], ["C", 0.1667, 0.8333, 0.1767], ["C", 0.0, 0.0, 0.1767], ["C", 0.1667, 0.3333, 0.1767], ["C", 0.3333, 0.6667, 0.1767], ["C", 0.3333, 0.1667, 0.1767], ["C", 0.5, 0.5, 0.1767], ["C", 0.6667, 0.8333, 0.1767], ["C", 0.5, 1.0, 0.1767], ["C", 0.6667, 0.3333, 0.1767], ["C", 0.8333, 0.6667, 0.1767], ["C", 0.8333, 0.1667, 0.1767], ["Si", 1.0, 0.5, 0.2176], ["Si", 0.1667, 0.8333, 0.2176], ["Si", 0.0, 0.0, 0.2176], ["Si", 0.1667, 0.3333, 0.2176], ["Si", 0.3333, 0.6667, 0.2176], ["Si", 0.3333, 0.1667, 0.2176], ["Si", 0.5, 0.5, 0.2176], ["Si", 0.6667, 0.8333, 0.2176], ["Si", 0.5, 1.0, 0.2176], ["Si", 0.6667, 0.3333, 0.2176], ["Si", 0.8333, 0.6667, 0.2176], ["Si", 0.8333, 0.1667, 0.2176], ["C", 0.1667, 0.6667, 0.2312], ["C", 0.3333, 0.0, 0.2312], ["C", 0.1667, 0.1667, 0.2312], ["C", 0.3333, 0.5, 0.2312], ["C", 0.5, 0.8333, 0.2312], ["C", 0.5, 0.3333, 0.2312], ["C", 0.6667, 0.6667, 0.2312], ["C", 0.8333, 0.0, 0.2312], ["C", 0.6667, 0.1667, 0.2312], ["C", 0.8333, 0.5, 0.2312], ["C", 0.0, 0.8333, 0.2312], ["C", 0.0, 0.3333, 0.2312], ["H", 0.1667, 0.6667, 0.2543], ["H", 0.3333, 0.0, 0.2543], ["H", 0.1667, 0.1667, 0.2543], ["H", 0.3333, 0.5, 0.2543], ["H", 0.5, 0.8333, 0.2543], ["H", 0.5, 0.3333, 0.2543], ["H", 0.6667, 0.6667, 0.2543], ["H", 0.8333, 0.0, 0.2543], ["H", 0.6667, 0.1667, 0.2543], ["H", 0.8333, 0.5, 0.2543], ["H", 0.0, 0.8333, 0.2543], ["H", 0.0, 0.3333, 0.2543], ["O", 0.294, 0.6, 0.8599], ["O", 0.0554, 0.7072, 0.8547], ["O", 0.3484, 0.8404, 0.9171], ["O", 0.0009, 0.2395, 0.7355], ["Ta", 0.8726, 0.6753, 0.9231], ["O", 0.8348, 0.672, 0.9628], ["Ta", 0.0063, 0.0803, 0.7227], ["Y", 0.5523, 0.032, 0.7696], ["O", 0.9106, 0.0445, 0.6857], ["O", 0.0975, 0.913, 0.6897], ["O", 0.5721, 0.2474, 0.8612], ["Ta", 0.1353, 0.7863, 0.6683], ["O", 0.9801, 0.4941, 0.6288], ["O", 0.0095, 0.0228, 0.6274], ["O", 0.7663, 0.0784, 0.8597], ["O", 0.904, 0.9323, 0.7484], ["Ta", 0.152, 0.2875, 0.8129], ["O", 0.3213, 0.3851, 0.8967], ["O", 0.542, 0.7296, 0.8223], ["Y", 0.6455, 0.6698, 0.6608], ["O", 0.4585, 0.6243, 0.7498], ["Ta", 0.418, 0.4488, 0.7706], ["O", 0.1934, 0.6423, 0.6783], ["O", 0.3818, 0.8729, 0.8411], ["O", 0.5117, 0.0176, 0.9652], ["O", 0.0247, 0.2886, 0.9089], ["Ta", 0.6512, 0.2984, 0.9266], ["O", 0.662, 0.1494, 0.9115], ["O", 0.1646, 0.3441, 0.6259], ["O", 0.7114, 0.7294, 0.7801], ["Ta", 0.2181, 0.5069, 0.6584], ["O", 0.3317, 0.6758, 0.9648], ["O", 0.5393, 0.4606, 0.8013], ["O", 0.1546, 0.5623, 0.9087], ["Y", 0.6205, 0.3168, 0.717], ["O", 0.7549, 0.2698, 0.7496], ["O", 0.6905, 0.7314, 0.7063], ["O", 0.3097, 0.2884, 0.8379], ["O", 0.7893, 0.4787, 0.9107], ["Ta", 0.1637, 0.7077, 0.7689], ["O", 0.3619, 0.8048, 0.7823], ["O", 0.5189, 0.4072, 0.743], ["O", 0.9914, 0.3, 0.7929], ["O", 0.2017, 0.8482, 0.7396], ["O", 0.7942, 0.8283, 0.8417], ["Ta", 0.9722, 0.5929, 0.8234], ["Ta", 0.9523, 0.3692, 0.7597], ["O", 0.1968, 0.2104, 0.6684], ["Ta", 0.3221, 0.2989, 0.9404], ["O", 0.1625, 0.8312, 0.6284], ["Ta", 0.3946, 0.3132, 0.6592], ["Ta", 0.7595, 0.9053, 0.8763], ["O", 0.3766, 0.493, 0.6733], ["O", 0.6233, 0.4529, 0.6725], ["O", 0.1702, 0.3187, 0.9637], ["O", 0.4779, 0.2924, 0.9153], ["Y", 0.5775, 0.9214, 0.9327], ["O", 0.8189, 0.6313, 0.8186], ["Ta", 0.4103, 0.2845, 0.8694], ["Ta", 0.6367, 0.618, 0.8274], ["O", 0.6725, 0.3329, 0.9657], ["Ta", 0.2896, 0.0143, 0.7131], ["O", 0.8035, 0.64, 0.6286], ["Ta", 0.1755, 0.4303, 0.8843], ["Ta", 0.0029, 0.1639, 0.6536], ["O", 0.0872, 0.3321, 0.8499], ["Ta", 0.7131, 0.2111, 0.8452], ["O", 0.4204, 0.2011, 0.6881], ["O", 0.6596, 0.822, 0.6283], ["O", 0.6749, 0.3277, 0.6261], ["O", 0.3544, 0.1844, 0.6272], ["O", 0.4604, 0.1013, 0.7365], ["O", 0.8526, 0.171, 0.9642], ["O", 0.8576, 0.1658, 0.628], ["O", 0.0647, 0.7528, 0.9153], ["O", 0.0272, 0.5326, 0.9635], ["O", 0.3363, 0.1721, 0.966], ["Ta", 0.6548, 0.7689, 0.7438], ["O", 0.2931, 0.0903, 0.8761], ["O", 0.3299, 0.9148, 0.6837], ["O", 0.5769, 0.8118, 0.8871], ["O", 0.1538, 0.1463, 0.9237], ["O", 0.6577, 0.834, 0.9642], ["O", 0.9406, 0.6363, 0.6755], ["O", 0.6452, 0.9358, 0.7448], ["O", 0.1769, 0.8294, 0.966], ["Y", 0.2513, 0.8688, 0.8775], ["O", 0.6488, 0.1466, 0.8095], ["O", 0.8277, 0.0063, 0.9138], ["O", 0.0754, 0.7883, 0.7941], ["O", 0.0492, 0.344, 0.6727], ["O", 0.1252, 0.542, 0.7451], ["O", 0.4658, 0.4662, 0.9634], ["O", 0.1962, 0.1216, 0.7267], ["O", 0.3163, 0.6434, 0.6269], ["O", 0.1528, 0.6092, 0.8097], ["O", 0.2439, 0.2738, 0.7758], ["Ta", 0.1957, 0.6944, 0.9407], ["O", 0.0442, 0.0882, 0.8138], ["O", 0.3075, 0.499, 0.8028], ["Y", 0.9299, 0.8738, 0.7971], ["Ta", 0.354, 0.7015, 0.8247], ["O", 0.8666, 0.4011, 0.8402], ["O", 0.7862, 0.3371, 0.6841], ["O", 0.5701, 0.5053, 0.8599], ["O", 0.49, 0.4782, 0.6271], ["Ta", 0.8054, 0.4601, 0.6557], ["Ta", 0.9776, 0.1412, 0.9375], ["O", 0.8142, 0.7696, 0.899], ["O", 0.941, 0.5282, 0.7786], ["O", 0.9886, 0.0079, 0.9654]]}, "definitions": "The barrier for holes is the channel's valence edge less the insulator's, and that for electrons is the insulator's conduction edge less the channel's. By our own rule, the glass's valence edge passes over one filled level for every 20 anions, which in oxides usually puts it 0.2 to 0.7 eV under the highest, and with nitrogen can put it further. Its conduction edge passes over up to as many empty levels that are spread over fewer than ten atoms.", "run_times": ["r²SCAN and HSE06 on the channel's crystal (8 atoms): 8 s on 16 vCPUs (Intel Xeon).", "melt, quench and vibrations of the glass with PET-MAD, 6 runs (99 atoms): 1,159 to 2,492 s each on 4 vCPUs (AMD EPYC, Intel Xeon).", "r²SCAN relaxation of the glass in the DFT code, 6 runs (99 atoms): 208 to 518 s each on 16 vCPUs (AMD EPYC, Intel Xeon).", "levels of the glass in the DFT code, once with HSE06 and twice with dielectric-dependent PBE0, 6 runs (99 atoms): 199 to 825 s each on 16 vCPUs (AMD EPYC, Intel Xeon).", "melt and quench of the insulator on the channel with PET-MAD, 10 runs (279 atoms): 1,349 to 1,879 s each on 16 vCPUs (AMD EPYC).", "r²SCAN relaxation of the stack in the DFT code, 10 runs (375 atoms): 204 to 418 s each on 16 vCPUs (AMD EPYC, Intel Xeon)."]}